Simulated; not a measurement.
{"formula": "C8H7N3", "space_group": "P2_1/c", "property": "refractive index and optical absorption", "method": {"name": "r²SCAN+rVV10 by independent particles, moved to HSE06's gap, without excitons, local fields, phonons or spin–orbit coupling", "program": "dft", "known_error": "In our tests on three crystals of molecules or rare-gas atoms the refractive index was 6 to 9% too high, partly because their relaxed cells are denser than the measured ones."}, "notes": ["Local fields, which are strong in a molecule or a molecular ion, would lower the index most along its bonds, and can halve the birefringence.", "The onsets rest on HSE06's gap, which is too narrow in such crystals, and leave out excitons, which lower a real edge and so take back much of that error, or reverse it. In our two tests, that gap lay 0.3 and 0.4 eV above the measured edge of absorption.", "Coordinates of k are in the reciprocal axes of the conventional cell.", "The remaining notes are on the crystal's structure and ground state.", "In a crystal of molecules, the gap in r²SCAN+rVV10 was typically 35 to 45% narrower than by G₀W₀ in our tests."], "values": {"refractive_index_at_long_wavelengths": 1.83, "electronic_permittivity": 3.36, "refractive_index_at_589_nm": 1.89, "refractive_index_at_589_nm_by_polarisation": {"at 38° from c": 1.64, "along b": 1.86, "at 34° from a": 2.14}, "birefringence_at_long_wavelengths": 0.441, "birefringence_at_589_nm": 0.507, "abbe_number": 20, "onset_of_direct_absorption_at_1_per_μm_eV": 4.41, "onset_above_band_gap_eV": 0.0, "onset_of_direct_absorption_at_10_per_μm_eV": 4.6, "direct_absorption_at_589_nm_per_μm": 0, "efficiency_of_an_ideal_solar_cell_0.5_μm_thick_by_direct_absorption_percent": 0.0}, "structure": {"cell": {"a": 6.858, "b": 8.997, "c": 10.714, "beta": 93.31}, "sites": [["C", "4e", 0.0553, 0.1557, 0.3644], ["C", "4e", 0.0611, 0.2291, 0.9521], ["C", "4e", 0.0972, 0.708, 0.4754], ["C", "4e", 0.1122, 0.5668, 0.1442], ["C", "4e", 0.2153, 0.1294, 0.2836], ["C", "4e", 0.2691, 0.5052, 0.7275], ["C", "4e", 0.2637, 0.5976, 0.0682], ["C", "4e", 0.4251, 0.0323, 0.1585], ["H", "4e", 0.0947, 0.6193, 0.4065], ["H", "4e", 0.1277, 0.0253, 0.7093], ["H", "4e", 0.1884, 0.1583, 0.9647], ["H", "4e", 0.2067, 0.6139, 0.7384], ["H", "4e", 0.396, 0.5309, 0.0759], ["H", "4e", 0.4452, 0.7419, 0.3731], ["H", "4e", 0.5178, 0.5356, 0.6041], ["N", "4e", 0.2586, 0.7081, 0.9845], ["N", "4e", 0.3304, 0.2416, 0.2501], ["N", "4e", 0.4555, 0.1795, 0.1743]], "relaxed_in": "r²SCAN+rVV10", "starting_structure": "a measured one from the Crystallography Open Database"}, "ground_state": {"method": "r²SCAN+rVV10", "program": "dft", "energy_above_hull_meV_per_atom": 224, "magnetic_order": "none"}, "notes_on_the_results": {"notes": ["Every transition is moved up by 0.79 eV, which makes the least direct gap 4.41 eV, as in HSE06. That is also its band gap.", "The transition across r²SCAN+rVV10's least direct gap, at a point near k = (0, 0.33, 0), is weak: its Kane energy 2|p|²/m is 0.66 eV, as a mean over polarisations. That is summed over the 2 transitions within about 0.03 eV of the lowest. The first transition at that point whose mean Kane energy is 1 eV or more lies 0.24 eV higher.", "Some polarisation reaches 1 per μm at 4.41 eV, and at 4.60 eV all of them do, a spread of 0.18 eV. The first polarisation lies at 24° from a and the last at 32° from c, 84° apart.", "Up to 11 eV, the mean ε₂, smoothed by 0.1 eV, has 6 peaks, of which the lowest in energy and the most prominent are 6.8 at 4.8 eV, 2.8 at 5.5 eV, 4.2 at 6.7 eV and 3.0 at 7.5 eV."]}, "run_times": {"this_property": ["HSE06 single point with band energies (72 atoms, 12 k-points, bands at 7 k-points): 20 s on 32 vCPUs (AMD EPYC).", "r²SCAN+rVV10 single point with independent-particle optics (72 atoms, 24 k-points, 12-point k-mesh for the optics, 274 bands, k·p interpolation between the k-points): 68 s on 16 vCPUs (Intel Xeon).", "r²SCAN+rVV10 single point with independent-particle optics (72 atoms, 24 k-points, 1 k-point for the optics, 106 empty bands): 53 s on 16 vCPUs (Intel Xeon).", "Together these used 43 vCPU-minutes."]}}